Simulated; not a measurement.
{"formula": "K2PdCl4", "space_group": "P4/mmm", "property": "Seebeck coefficient against doping and temperature", "of": {"carriers": "holes"}, "method": {"name": "Boltzmann equation at a constant relaxation time, on HSE06's bands with spin–orbit coupling, as our own script fitted them to its levels and r²SCAN's", "program": "The DFT code and BoltzTraP2 26.3.1", "known_error": "In our only tests with gaps over 1 eV in r²SCAN, on three oxides and TiCoSb, whose gaps reach 2.2 eV, it fell short of all 14 measured coefficients, typically by a third."}, "notes": ["BoltzTraP2 interpolated the bands from 119 k-points that symmetry leaves distinct, and misses further points near the edges by about 1 meV.", "Each mass is that of one parabolic band with as many holes and the same conductivity or Seebeck coefficient.", "While one sign of carrier conducts, the coefficient depends on how the relaxation time changes with energy, and not on its length. The second set of values has scattering in proportion to the density of states, which in doped crystals missed measurements by more, nearly always falling short, and sometimes had the wrong sign.", "Doping only moves the Fermi level in the static crystal's bands, which is crude at 10²¹ per cm³. Phonon drag and polarons are left out, and whether the crystal can be so doped or so heated isn't calculated.", "The remaining notes are on the crystal's structure and ground state.", "In our tests on compounds of Rh, Ir, Pd, Pt or Au with oxygen or a halogen, the gap in r²SCAN+rVV10 was typically 30 to 50% narrower than HSE06's, which may itself be too wide."], "caution": "Some of these results are doubtful; see the notes after them.", "values": {"net_doping_per_cm3": [1e+18, 1e+19, 1e+20, 1e+21], "seebeck_coefficient_microvolt_per_K": {"300 K": [767, 569, 371, 174], "600 K": [811, 613, 414, 213], "900 K": [828, 629, 430, 229]}, "seebeck_coefficient_with_scattering_by_density_of_states_microvolt_per_K": {"300 K": [740, 542, 346, 167], "600 K": [801, 603, 405, 206], "900 K": [823, 625, 426, 226]}, "seebeck_coefficient_by_axis_microvolt_per_K": {"a": {"300 K": [717, 519, 320, 118], "600 K": [763, 565, 366, 165], "900 K": [816, 618, 420, 226]}, "c": {"300 K": [773, 575, 377, 179], "600 K": [815, 616, 418, 217], "900 K": [828, 630, 431, 229]}}, "conductivity_over_relaxation_time_1e18_per_ohm_m_s": {"300 K": [0.0064, 0.064, 0.64, 6.0], "600 K": [0.0051, 0.051, 0.51, 4.8], "900 K": [0.004, 0.04, 0.4, 3.8]}, "conductivity_over_relaxation_time_by_axis_1e18_per_ohm_m_s": {"a": {"300 K": [0.001, 0.01, 0.1, 0.8], "600 K": [0.00054, 0.0054, 0.053, 0.45], "900 K": [0.00036, 0.0036, 0.036, 0.32]}, "c": {"300 K": [0.017, 0.17, 1.7, 17], "600 K": [0.014, 0.14, 1.4, 14], "900 K": [0.011, 0.11, 1.1, 11]}}, "fermi_level_below_the_valence_band_top_eV": {"300 K": [-0.17, -0.11, -0.05, 0.02], "600 K": [-0.39, -0.27, -0.15, -0.02], "900 K": [-0.63, -0.45, -0.27, -0.08]}, "conductivity_mass_in_electron_masses": {"300 K": [4.4, 4.4, 4.4, 4.7], "600 K": [5.5, 5.5, 5.6, 5.8], "900 K": [7.0, 7.1, 7.1, 7.5]}, "seebeck_mass_in_electron_masses": {"300 K": [8.3, 8.3, 8.3, 7.6], "600 K": [5.8, 5.8, 5.8, 5.4], "900 K": [4.4, 4.4, 4.4, 4.1]}, "highest_power_factor_over_relaxation_time_1e10_W_per_m_K2_s": {"300 K": 18, "600 K": 22, "900 K": 20}, "doping_at_that_power_factor_per_cm3": {"300 K": 9e+20, "600 K": 1e+21, "900 K": 1e+21}, "seebeck_coefficient_at_that_power_factor_microvolt_per_K": {"300 K": 180, "600 K": 213, "900 K": 229}, "gap_of_these_bands_eV": 3.04}, "structure": {"cell": {"a": 7.002, "c": 4.008}, "sites": [["K", "2e", 0, 0.5, 0.5], ["Pd", "1a", 0, 0, 0], ["Cl", "4j", 0.2339, 0.2339, 0]], "relaxed_in": "r²SCAN+rVV10", "starting_structure": "a measured one from the Crystallography Open Database"}, "ground_state": {"method": "r²SCAN+rVV10", "program": "dft", "energy_above_hull_meV_per_atom": 0, "magnetic_order": "none"}, "notes_on_the_results": {"notes": ["The bands are r²SCAN's, corrected by a fit to HSE06's own levels at 41 k-points. Near the edges the fit misses a point that is left out of it by about 5 meV, on average.", "The bands have a gap of 3.04 eV, against a gap of 1.62 eV in r²SCAN with spin–orbit coupling.", "Within 0.3 eV of their top, the valence bands have maxima at M (one valley), at A (one valley, 0.01 eV lower) and at M (one valley, 0.12 eV lower). Valleys with a barrier of under 15 meV between them count as one.", "The values without an axis are for grains of all orientations side by side. It can conduct under 5% as well in the plane of a and b as it does at best, so the coefficient there is of little use.", "The highest power factor is sought among the dopings of 10¹⁷ to 10²¹ per cm³ that give the coefficient the carriers' own sign, and leave the Fermi level within 0.5 eV of the gap. At 600 and 900 K it is still rising at one of those limits."]}, "run_times": {"this_property": ["r²SCAN single point, 2 runs (7 atoms): 5 s (48 k-points) and 7 s (192 k-points) on 4 vCPUs (AMD EPYC).", "r²SCAN single point with band energies, 3 runs (7 atoms, 48 k-points): from 7 s (bands at 17 k-points) to 10 s (bands at 54 k-points) on 4 vCPUs (AMD EPYC), summing to 24 s.", "r²SCAN+SOC single point with band energies, 2 runs (7 atoms, 48 k-points): 7 s (bands at 33 k-points) and 20 s (bands at 92 k-points) on 16 vCPUs (Intel Xeon).", "r²SCAN+SOC single point with band energies, 4 runs (7 atoms, 48 k-points): from 12 s (bands at 9 k-points) to 19 s (bands at 15 k-points) on 4 vCPUs (Intel Xeon), summing to 66 s.", "Gaussian-process model of a hybrid's correction to the bands, 3 runs: 1 s each on 4 vCPUs (AMD EPYC), summing to 3 s.", "HSE06+SOC single point with band energies, 2 runs (7 atoms, 45 k-points, light settings): 35 s (bands at 18 k-points) and 81 s (bands at 14 k-points) on 16 vCPUs.", "BoltzTraP2, band interpolation and Boltzmann transport (7 atoms, 8 bands, 119 irreducible k-points): 4 s on 4 vCPUs (AMD EPYC).", "BoltzTraP2, band interpolation and search for valleys (7 atoms, 8 bands, 119 irreducible k-points): 2 s on 4 vCPUs (AMD EPYC).", "Together these used 46 vCPU-minutes."]}}